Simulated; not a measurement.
{"formula": "C4H12N2O6V2", "space_group": "P2_1/c", "property": "surface energy and band edges", "of": {"face": "(0 0 1)", "termination": "V (out of VH), with 2 O (out of CO2) at 0.45 Å, OH (out of COH3) at 0.85 Å, half a plane of H at 1.27 Å, CH2 (out of COH3) at 1.60 Å, C (out of CO2) at 2.09 Å, H at 2.20 Å, N at 2.38 Å, H (out of VH) at 2.53 Å and VH at 2.67 Å beneath it as cut"}, "method": {"name": "r²SCAN+U+rVV10 (U = 1 eV on V) on a slab", "program": "dft"}, "notes": ["The cut isn't flat, but goes round some atoms.", "With a U, the d or f electrons at a face may have several states, and no other was sought.", "The slab is bare and stoichiometric. A learned potential (PET-OMat) chose its cut and starting positions, from which r²SCAN+U+rVV10 relaxed it, with its middle held.", "The remaining notes are on the crystal's structure and ground state.", "In our tests on oxides, the gap in r²SCAN with a U missed measured ones by 0.5 eV on average, and was about as often too wide as too narrow."], "caution": "Some of these results are doubtful; see the notes after them.", "structure": {"cell": {"a": 6.004, "b": 14.129, "c": 5.482, "beta": 101.82}, "sites": [["N", "4e", 0.1425, 0.0777, 0.4595], ["H", "4e", 0.0314, 0.6543, 0.808], ["H", "4e", 0.0431, 0.1111, 0.3013], ["H", "4e", 0.125, 0.0554, 0.8323], ["H", "4e", 0.2882, 0.1178, 0.5124], ["H", "4e", 0.2913, 0.5197, 0.7527], ["H", "4e", 0.3143, 0.5486, 0.0735], ["V", "4e", 0.4186, 0.6913, 0.4831], ["C", "4e", -0.0118, 0.5808, 0.8367], ["C", "4e", 0.2012, 0.5217, 0.9058], ["O", "4e", 0.1424, 0.6739, 0.3939], ["O", "4e", 0.4484, 0.1001, 0.0958], ["O", "4e", 0.5033, 0.2062, 0.681]], "relaxed_in": "r²SCAN+U+rVV10 (U = 1 eV on V)", "starting_structure": "a measured one from the Crystallography Open Database", "slab": {"atoms": 104, "thickness_A": 10.7, "surface_cell": {"a": 6.0, "b": 14.13, "gamma": 90.0}}}, "values": {"surface_energy_J_per_m2": null, "ionisation_energy_eV": null, "electron_affinity_eV": null}, "ground_state": {"method": "r²SCAN+U+rVV10", "program": "dft", "energy_above_hull_meV_per_atom": 138, "magnetic_order": "none"}, "notes_on_the_results": {"notes": ["More than 3.5 Å below the face, neighbouring atoms move 0.6 Å against each other as the slab relaxes, so it may no longer be a piece of this crystal. So its figures are unreliable, and none is given as a value.", "The cut breaks 2.4 V–O (1.82 Å) bonds per nm², besides 2.4 H···O (1.90 Å) hydrogen bonds, for the two new faces together."], "on_the_method": {"known_error": "None applies, since it gives no value."}}, "run_times": {"this_property": ["The learned potential PET-OMat, first guess at the structure, which DFT may not use (52 atoms): 18 s on 4 vCPUs (AMD EPYC).", "The learned potential PET-OMat, screening and relaxations of candidate slabs, 5 runs: from 15 s (at most 128 atoms) to 39 min (at most 200 atoms, 8 faces) on 16 vCPUs (AMD EPYC), summing to 75 min.", "r²SCAN+U+rVV10 relaxation in a fixed cell, 3 runs (cell with vacuum): from 68 s (104 atoms, 6 k-points, 9 steps) to 8.2 min (260 atoms, 6 k-points, 13 steps) on 16 vCPUs, summing to 13 min.", "r²SCAN+U+rVV10 single point, 6 runs: from 19 s (52 atoms, 80 k-points) to 2.5 min (260 atoms, 8 k-points, cell with vacuum) on 16 vCPUs, summing to 5.5 min.", "r²SCAN+U+rVV10 single point with band energies, 3 runs: from 7 s (52 atoms, 12 k-points, bands at 1 k-point) to 3.8 min (260 atoms, 8 k-points, bands at 14 k-points, cell with vacuum) on 16 vCPUs (AMD EPYC), summing to 4.0 min.", "HSE06 single point with band energies (52 atoms, 12 k-points, bands at 1 k-point): 19 s on 16 vCPUs (AMD EPYC).", "HSE06 single point (156 atoms, 4 k-points, cell with vacuum): 3.3 min on 16 vCPUs (AMD EPYC).", "Together these used 27 vCPU-hours.", "These runs were for 2 cuts of its faces together."]}}